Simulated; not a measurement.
{"formula": "Zn2SeS", "space_group": "P-4m2", "property": "point defect", "of": {"defect": "S vacancy"}, "method": {"name": "DD-RSH-CAM supercell at one k-point, with the atoms held where r²SCAN left them after a search in PBEsol, and corrected for its size", "program": "VASP 6.6.1, with our DFT code for the band gap and the permittivities, and pydefect 0.10.1 for the correction", "known_error": "Seven anion vacancies' levels were 0.2 eV from measured ones on average."}, "notes": ["The remaining notes are on the crystal's structure and ground state.", "The gap in r²SCAN is typically 20 to 30% too narrow, by our tests."], "caution": "Some of these results are doubtful; see the notes after them.", "values": {"host_band_gap_eV": 3.38, "stable_charges": [2, 0, -1, -2], "transition_levels": [{"charges": "+2/0", "above_valence_band_eV": 1.87, "below_conduction_band_eV": 1.51}, {"charges": "0/-1", "above_valence_band_eV": 2.91, "below_conduction_band_eV": 0.47}, {"charges": "-1/-2", "above_valence_band_eV": 3.07, "below_conduction_band_eV": 0.31}]}, "structure": {"cell": {"a": 3.909, "c": 5.527}, "sites": [["Zn", "2g", 0, 0.5, 0.2629], ["Se", "1a", 0, 0, 0], ["S", "1c", 0.5, 0.5, 0.5]], "relaxed_in": "r²SCAN", "starting_structure": "a calculated one from the Materials Project"}, "ground_state": {"method": "r²SCAN", "program": "our DFT code", "energy_above_hull_meV_per_atom": 10, "magnetic_order": "none"}, "notes_on_the_results": {"notes": ["Charges from +2 to −4 were calculated, in a supercell of 48 atoms whose images lie 10.3 Å apart. There, at one mean-value k-point, away from Γ, VASP relaxed 19 defect structures with PBEsol, and then, with r²SCAN, the best at each charge that the defect held. A relaxation stops, often at its first step in the second functional, once it is predicted to gain under 4 meV more in the first or 8 meV in the second, and that gain is counted. One that runs out of steps may have up to 50 meV left. The size correction (after Kumagai and Oba) uses a static permittivity of 9.0.", "VASP then ran DD-RSH-CAM on five of the defect's structures and on the perfect cell, with the atoms held. Those are the states that were stable in r²SCAN or might become so, and the hybrid hasn't tested any other charge. The valence-band top is the perfect cell's highest level, moved by r²SCAN's step from its k-point to the true top, and the gap of 3.4 eV is DD-RSH-CAM's by our DFT code. DD-RSH-CAM's share of exact exchange falls from 100% at short range to 17% at long range, which is the inverse of the crystal's electronic permittivity, and is half way between at 0.4 Å.", "As the Fermi level rises through the gap, the defect's charge goes from +2 to 0, then −1, then −2. (+2/0) lies 1.87 eV above the valence-band top and 1.51 eV below the conduction-band bottom. It takes more than one electron at once (negative U), and there the charge +1 lies 0.35 eV higher. (0/−1) lies 2.91 eV above the valence-band top and 0.47 eV below the conduction-band bottom. (−1/−2) lies 3.07 eV above the valence-band top and 0.31 eV below the conduction-band bottom.", "Counting from the valence-band top, the study from r²SCAN's energies, in HSE06's gap of 2.8 eV, has (+2/0) at 1.48 eV; (0/−2) at 2.45 eV. That puts (+2/0) 1.28 eV and (0/−2) 0.31 eV below HSE06's conduction-band bottom.", "At a charge of +2, its 4 nearest Zn (at first 2.35 Å away) move about 0.65 Å outwards. At a charge of 0, its 4 nearest Zn (at first 2.35 Å away) move by up to 0.5 Å outwards and 0.6 Å inwards. At a charge of −1, with one unpaired electron and 58% of the atoms' spin on four Zn, its 4 nearest Zn (at first 2.35 Å away) move about 0.45 Å inwards. At a charge of −2, its 4 nearest Zn (at first 2.35 Å away) move by 0.3 to 0.6 Å inwards.", "The charge −1 is stable by only 0.08 eV, which is within this method's error, so it may not be stable at all."]}, "run_times": {"this_property": ["Our DFT code, r²SCAN DFPT permittivity and Born charges with their ground state (4 atoms, 245 k-points, further k-points of its own for the field's response): 27 s on 4 vCPUs (AMD EPYC).", "Our DFT code, RPA@r²SCAN dielectric matrix at one q-point with its ground state (4 atoms, 4 k-points, 758 empty bands, 150 eV screening cutoff): 7 s on 4 vCPUs (AMD EPYC).", "Our DFT code, DD-RSH-CAM single point (4 atoms, 108 k-points): 12 s on 16 vCPUs (Intel Xeon).", "Our DFT code, r²SCAN single point (4 atoms, 96 k-points): 10 s on 4 vCPUs (AMD EPYC 7R43).", "Our DFT code, HSE06 single point (4 atoms, 108 k-points): 9 s on 16 vCPUs (Intel Xeon).", "Our DFT code, r²SCAN single point with band energies (4 atoms, 216 k-points, bands at 4 k-points): 4 s on 4 vCPUs (AMD EPYC 9R45).", "Our DFT code, r²SCAN DFPT Γ-point phonons, permittivity and Born charges with their ground state (4 atoms, 245 k-points, further k-points of its own for the field's response): 20 s on 4 vCPUs (AMD EPYC 9R45).", "pydefect, finite-size charge corrections, 26 runs: 1 to 3 s each on 4 vCPUs, summing to 54 s.", "Its runs, timed or not, include those on the perfect crystal, and the semilocal search for the defect's structures."]}}